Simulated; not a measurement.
{"formula": "Li2CrV(PO4)2(OH)2", "space_group": "P-1", "property": "band gap", "method": {"name": "HSE06, without phonons or spin–orbit coupling", "program": "dft", "known_error": "In our tests on 44 magnetic insulators of 3d metals, HSE06 missed the measured gap, mostly an edge of absorption, by 0.7 eV on average, and was usually too wide."}, "notes": ["The least direct gap is taken within one spin.", "Excitations within a partly filled d shell can absorb light far below this gap.", "Coordinates of k are in the reciprocal axes of the conventional cell.", "The remaining notes are on the crystal's structure and ground state.", "r²SCAN+U can choose the wrong magnetic order, or give one to a crystal that really has none."], "caution": "The crystal's structure or ground state is in some doubt; see the notes after the results.", "structure": {"cell": {"a": 5.113, "b": 5.315, "c": 7.248, "alpha": 106.4, "beta": 109.02, "gamma": 97.6}, "sites": [["Li", "2i", 0.2557, 0.6064, 0.6761], ["Cr", "1a", 0, 0, 0], ["V", "1b", 0, 0, 0.5], ["H", "2i", 0.3576, 0.0656, 0.8478], ["P", "2i", 0.321, 0.6351, 0.2672], ["O", "2i", 0.1115, 0.6574, 0.3819], ["O", "2i", 0.1606, 0.9555, 0.7792], ["O", "2i", 0.2637, 0.7869, 0.113], ["O", "2i", 0.3085, 0.3363, 0.1617], ["O", "2i", 0.3717, 0.2503, 0.571]], "relaxed_in": "r²SCAN+U (U = 1 eV on Cr and 1 eV on V)", "starting_structure": "a calculated one from the Materials Project"}, "values": {"band_gap_eV": 3.34, "gap_type": "indirect", "valence_top_at": "zone-boundary point k = (0, 0, 0.5)", "conduction_bottom_at": "zone-boundary point k = (0, 0.5, 0)", "least_direct_gap_eV": 3.4, "least_direct_gap_at": "zone-boundary point k = (0, 0.5, −0.5)", "sizes_of_the_largest_moments_within_atomic_spheres_μB": {"Cr": 2.49, "V": 1.55}}, "ground_state": {"method": "r²SCAN+U", "program": "dft", "energy_above_hull_meV_per_atom": 2, "band_gap_eV": 1.67, "magnetic_order": "ferromagnetic", "kind_of_order_is_decided_in_this_method": false}, "notes_on_the_results": {"notes": ["Both edges belong to the majority spin.", "The remaining notes are on the crystal's structure and ground state.", "The magnetic order is undecided, since the lowest states are too close to rank with confidence."]}, "run_times": {"this_property": ["HSE06 single point with band energies (18 atoms, 45 k-points, bands at 9 k-points, spin-polarised): 87 s on 16 vCPUs (Intel Xeon)."]}}